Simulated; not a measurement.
{"formula": "Zr2PN", "space_group": "P6_3/mmc", "property": "plasma frequency and Fermi velocity", "method": {"name": "r²SCAN", "program": "The DFT code and BoltzTraP2 26.3.1", "known_error": "In our tests on 28 metals, its plasma frequencies missed the measured ones by 13% in the median and were mostly too high, most of all in the magnets Fe and FeSn, at 1.7 and 2.6 times the measured."}, "notes": ["BoltzTraP2 interpolated the bands from 375 irreducible k-points. The sums over the Fermi surface are at 300 K, without spin–orbit coupling. The plasma frequency is Drude's, unscreened. All electrons are taken to have one mean free path λ, which isn't calculated. Correlations that make electrons heavier are left out."], "structure": {"cell": {"a": 3.419, "c": 11.99}, "sites": [["Zr", "4f", "1/3", "2/3", 0.602], ["P", "2c", "1/3", "2/3", 0.25], ["N", "2a", 0, 0, 0]], "relaxed_in": "r²SCAN", "starting_structure": "a calculated one from the Open Quantum Materials Database"}, "values": {"plasma_frequency_eV": 2.93, "rms_fermi_velocity_1e5_m_per_s": 6.07, "resistivity_times_mean_free_path_1e-16_ohm_m2": 36.3, "lowest_plasma_frequency_eV": 2.56, "highest_plasma_frequency_eV": 3.1, "resistivity_times_mean_free_path_along_best_axis_1e-16_ohm_m2": 31.8, "resistivity_times_mean_free_path_along_worst_axis_1e-16_ohm_m2": 50.4}, "ground_state": {"method": "r²SCAN", "program": "dft", "energy_above_hull_meV_per_atom": 101, "magnetic_order": "none"}, "notes_on_the_results": {"notes": ["The plasma frequency is 3.10 eV in the ab plane and 2.56 along c, with a root mean square of 2.93. On their own k-mesh, these sums have 0.14 states per eV and atom at the Fermi level.", "The resistivity times λ is 31.8 × 10⁻¹⁶ Ω m² in the ab plane and 50.4 along c, with a harmonic mean of 36.3."]}, "run_times": {"this_property": ["r²SCAN single point with band energies, 2 runs (8 atoms, 576 k-points): 5 s (bands at 72 k-points) and 10 s (bands at 160 k-points) on 4 vCPUs (AMD EPYC).", "r²SCAN single point with band energies, 3 runs (8 atoms, 576 k-points): from 5 s (bands at 375 k-points) to 6 s (bands at 320 k-points) on 16 vCPUs (AMD EPYC), summing to 17 s.", "BoltzTraP2, band interpolation and Boltzmann transport, 3 runs (8 atoms, 8 bands): from 8 s (160 irreducible k-points) to 10 s (375 irreducible k-points) on 4 vCPUs (Intel Xeon), summing to 27 s.", "Together these used 7.3 vCPU-minutes."]}}